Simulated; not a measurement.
{"formula": "C3H6N4O", "space_group": "P2_1/c", "property": "effective masses", "method": {"name": "r²SCAN+rVV10 without spin–orbit coupling or phonons, as the bare bands' conductivity masses, averaged over each edge's carriers at 300 K", "program": "The DFT code and BoltzTraP2 26.3.1"}, "notes": ["A carrier's mass is the harmonic mean over directions.", "The distance to the next band is the least at one k-point, among the states within 0.1 eV of the edge.", "A density-of-states mass gives the effective density of states at 300 K, and can lie under the conductivity mass where a band isn't parabolic.", "Values are capped at 50 mₑ. A heavier mass is only rough, and the interpolation's noise can make it far too light.", "Coordinates of k are in the reciprocal axes of the conventional cell.", "The remaining notes are on the crystal's structure and ground state.", "In a crystal of molecules, the gap in r²SCAN+rVV10 was typically 35 to 45% narrower than by G₀W₀ in our tests."], "values": {"electron_mass_mₑ": 7.8, "electron_masses_by_direction_mₑ": {"at 14° from a": 4.8, "along b": 8.6, "at 14° from the normal to the ab plane": 16}, "electron_density_of_states_mass_mₑ": 9.0, "effective_density_of_conduction_states_at_300_K_per_cm3": 6.7e+20, "conduction_bottom_at": "near k = (0.07, 0, −0.38)", "distance_to_the_next_conduction_band_eV": 0.0, "hole_mass_mₑ": 39, "hole_masses_by_direction_mₑ": {"at 13° from c": 22, "at 13° from the normal to the bc plane": "over 50", "along b": "over 50"}, "hole_density_of_states_mass_mₑ": 22, "effective_density_of_valence_states_at_300_K_per_cm3": 2.7e+21, "valence_top_at": "zone-boundary point k = (0.5, 0, 0)", "distance_to_the_next_valence_band_eV": 0.0}, "structure": {"cell": {"a": 7.579, "b": 8.639, "c": 8.764, "beta": 121.33}, "sites": [["C", "4e", 0.0098, 0.0434, 0.2447], ["C", "4e", 0.2023, 0.5557, 0.8339], ["C", "4e", 0.3114, 0.0895, 0.8], ["H", "4e", 0.0101, 0.1207, 0.1466], ["H", "4e", 0.0029, 0.6107, 0.156], ["H", "4e", 0.1989, 0.6382, 0.737], ["H", "4e", 0.3309, 0.7034, 0.031], ["H", "4e", 0.3054, 0.0447, 0.6823], ["H", "4e", 0.3357, 0.0205, 0.3761], ["O", "4e", 0.2115, 0.6324, 0.9808], ["N", "4e", 0.1754, 0.0521, 0.8472], ["N", "4e", 0.23, 0.1235, 1.0018], ["N", "4e", 0.3955, 0.2012, 0.0464], ["N", "4e", 0.4504, 0.1824, 0.9234]], "relaxed_in": "r²SCAN+rVV10", "starting_structure": "a measured one from the Crystallography Open Database"}, "ground_state": {"method": "r²SCAN+rVV10", "program": "dft", "energy_above_hull_meV_per_atom": 299, "magnetic_order": "none"}, "notes_on_the_results": {"notes": ["Holes, whose edge lies at the zone-boundary point k = (0.5, 0, 0): 22.4 mₑ at 13° from c, 59 at 13° from the normal to the bc plane and 64 along b, with a harmonic mean of 38.9. Their density-of-states mass, with all bands and valleys, is 22.5 mₑ. At the edge's own wavevector, the next band lies 0.02 eV lower. Among the states within 0.1 eV of the edge, that vertical distance falls to zero.", "The remaining notes are on the crystal's structure and ground state.", "Its volume ends 8% smaller and its cell's b ends 6% shorter than in the measured structure from which it began. The calculation leaves out thermal and zero-point expansion."], "on_the_method": {"known_error": "We have no test on crystals of molecules or on bands as narrow as its electrons' and holes', whose masses depend strongly on the functional, and whose real carriers often hop as small polarons."}}, "run_times": {"this_property": ["r²SCAN+rVV10 single point with band energies, 6 runs (56 atoms, 3×3×3 k-mesh): from 9 s (bands at 54 k-points) to 33 s (bands at 320 k-points) on 16 vCPUs, summing to 2.1 min.", "BoltzTraP2, band interpolation and Boltzmann transport (56 atoms, 8 bands, 279 irreducible k-points): 4 s on 4 vCPUs (Intel Xeon).", "Together these used 34 vCPU-minutes."]}}